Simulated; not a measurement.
{"formula": "SnVI4", "space_group": "C2/m", "property": "magnetocrystalline anisotropy and orbital moments", "method": {"name": "r²SCAN with spin–orbit coupling, in the projected form, by second variation", "program": "dft", "known_error": "On insulators with first-row d³ or high-spin d⁵ ions in our tests, it missed the measured anisotropy by up to 0.35 meV per magnetic atom. On eight of those in the DFT code, second variation missed by up to 0.13 meV, which was half of that crystal's measured value, and gave the wrong sign for one with a tiny anisotropy. r²SCAN has no unique form for spins that can tilt. On 60 random magnets with small cells, in the DFT code but with older PAW data and coarser k-meshes, the spin–orbit part in its multicollinear form, which we trust less, differed from the projected form's by a median of 21%, and had the other sign for 6. In the projected form, second variation came within 10% of self-consistent runs for 56 of the 58 of those that had both."}, "notes": ["These values belong to the calculated collinear order, which may well not be the real one, and another order would have others.", "The anisotropy is for 0 K, and includes the dipolar energy. We haven't tested the orbital moments against measurements.", "An element's sites are numbered as they come in the structure.", "The remaining notes are on the crystal's structure and ground state.", "In our tests on five chlorides and bromides, the gap in r²SCAN with a U was up to 1.5 eV too narrow.", "r²SCAN+U+rVV10 can choose the wrong magnetic order, or give one to a crystal that really has none."], "caution": "Some of these results are doubtful; see the notes after them.", "values": {"anisotropy_constant_MJ_per_m3": 0.05, "anisotropy_energy_meV_per_magnetic_atom": 0.069, "easy_axis": "[0.46 0 1]", "hard_axis": "[−0.59 0 1]", "direction_is_clear_of_the_known_error": false, "spin_magnetisation_T": 0.16, "orbital_moments_μB": {"spins along [0.46 0 1]": {"V": 0.026, "I1": 0.004}, "spins along b": {"V": 0.019, "I1": 0.003}}}, "structure": {"cell": {"a": 15.56, "b": 4.249, "c": 7.601, "beta": 117.9}, "sites": [["Sn", "2a", 0, 0, 0], ["V", "2d", 0, 0.5, 0.5], ["I", "4i", 0.1205, 0, 0.7613], ["I", "4i", 0.3721, 0, 0.6789]], "relaxed_in": "r²SCAN+U+rVV10 (U = 1 eV on V)", "starting_structure": "a calculated one from the Open Quantum Materials Database"}, "ground_state": {"method": "r²SCAN+U+rVV10", "program": "dft", "energy_above_hull_meV_per_atom": 27, "magnetic_order": "ferromagnetic", "kind_of_order_is_decided_in_this_method": false}, "notes_on_the_results": {"notes": ["Spin–orbit coupling is added to the collinear state by second variation. In r²SCAN the spin moments within atomic spheres are V 2.70 μB. This calculation leaves out the U, so its moments and gap differ from the ground state's. Without spin–orbit coupling, and on a rough k-mesh, the gap is about 1.8 eV.", "The easiest direction comes out as [0.46 0 1]. Spins along b cost 0.069 meV per magnetic atom more, and along [−0.59 0 1], the hardest, 0.313. The barrier between the first two is K = 0.050 MJ/m³. In our tests on insulators semilocal functionals have missed by as much as this K, so which direction is easiest is in some doubt.", "In meV per magnetic atom, the energy along b less that along [0.46 0 1] is made of +0.085 from spin–orbit coupling in second variation and −0.016 from the dipolar fields between the atoms (without a sample's shape). Half the change in each element's spin–orbit energy is Sn −0.008, V +0.001, I +0.088. That splits what two elements cause together equally between them, and would add up to the first part if second order were exact.", "Orbital moments are means over a site's atoms, projected on orthogonalised (Löwdin) atomic orbitals, in second variation, and positive where parallel to the atom's spin.", "The anisotropy field 2|K|/M would be 0.80 T and the hardness 1.59, but no field, magnetic hardness or energy product is given as a value where μ₀M is under 0.2 T.", "The dipolar part is summed over the spin density of the run without spin–orbit coupling. It leaves out each atom's field on itself, taking an atom to be all the points that lie nearest to it. With touching spheres as the atoms, it would be −0.015 meV per magnetic atom, in place of −0.016.", "In its projected form, r²SCAN sees the spin density only along the direction that is being tested, so a tilt of the spins away from that direction has no exchange field.", "The finest k-mesh has 384 points, with a smearing of 0.05 eV. The directions are compared by their free energies at that smearing. The PAW data and the cutoff, of 429 eV, are the defaults of the DFT code.", "The remaining notes are on the crystal's structure and ground state.", "The magnetic order is undecided, since the lowest states are too close to rank with confidence.", "The gap depends on the order: in r²SCAN+U+rVV10 and on the same k-points, another state, with opposed spins and no net moment, has a gap that is 0.22 eV wider."]}, "run_times": {"this_property": ["r²SCAN single point (6 atoms, 48 k-points, spin-polarised): 15 s on 4 vCPUs (Intel Xeon).", "NumPy and SciPy, dipolar sum over the spin density: 5 s on 4 vCPUs (Intel Xeon).", "r²SCAN single point with force-theorem magnetic anisotropy, continued from the converged state, 2 runs (6 atoms, 48 k-points, spin-polarised): 36 s and 97 s (384-point k-mesh for the non-self-consistent bands) on 4 vCPUs (Intel Xeon).", "Together these used 10 vCPU-minutes."]}}